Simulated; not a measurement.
{"formula": "Sr2P4O12·6H2O", "space_group": "P-1", "property": "surface energy and band edges", "of": {"face": "(0 0 1)", "termination": "H, with O at 0.72 Å, H at 1.12 Å, H at 1.48 Å and O at 1.79 Å beneath it as cut"}, "method": {"name": "r²SCAN on a slab, with HSE06 for the band edges that are marked so", "program": "dft", "known_error": "In our tests on ten faces, ionisation energies were on average 0.4 eV off in HSE06 and 0.8 in r²SCAN, and up to 1.1 and 1.7 too low (MgO), and seven faces' affinities 0.3 and 0.4 eV off on average, and up to 0.9 and 1.2; the surface energy is untested."}, "notes": ["The cut isn't flat, but goes round some atoms.", "The cut breaks 4.1 Sr–O (2.58 Å) bonds per nm², besides 8.3 H···O (1.81 to 1.88 Å) hydrogen bonds, for the two new faces together.", "The slab is bare and stoichiometric. A learned potential (PET-OMat) chose its cut and starting positions, from which r²SCAN relaxed it, with its middle held. A reconstruction may have been missed.", "The remaining notes are on the crystal's structure and ground state.", "A real form can lie above another if it is made at high pressure or temperature. DFT can also misrank two forms, as r²SCAN puts rutile above anatase, and hcp Co above bcc.", "The gap in r²SCAN is typically 20 to 30% too narrow, by our tests."], "caution": "Some of these results are doubtful; see the notes after them.", "values": {"surface_energy_J_per_m2": 0.31, "ionisation_energy_eV": 7.44, "electron_affinity_eV": 1.26, "ionisation_energy_hse06_eV": 8.3, "electron_affinity_hse06_eV": 0.91, "gap_at_face_eV": 6.18, "tensile_surface_stress_averaged_over_directions_N_per_m": 0.5, "outer_atoms_move_out_from_slab_middle_A": {"H": -0.59}}, "structure": {"cell": {"a": 6.619, "b": 7.335, "c": 8.575, "alpha": 102.09, "beta": 109.91, "gamma": 95.34}, "sites": [["Sr", "2i", 0.096, 0.254, 0.1912], ["H", "2i", 0.2308, 0.5107, 0.7409], ["H", "2i", 0.2518, 0.4664, 0.913], ["H", "2i", 0.3411, 0.3264, 0.5716], ["H", "2i", 0.2824, 0.1441, 0.8973], ["H", "2i", 0.3432, 0.5317, 0.5556], ["H", "2i", 0.4772, 0.2958, 0.0415], ["P", "2i", 0.2593, 0.8037, 0.2608], ["P", "2i", 0.3435, 0.9077, 0.6263], ["O", "2i", 0.1393, 0.8974, 0.1274], ["O", "2i", 0.195, 0.9169, 0.7227], ["O", "2i", 0.2018, 0.8875, 0.4274], ["O", "2i", 0.2426, 0.5713, 0.8577], ["O", "2i", 0.2442, 0.4127, 0.5332], ["O", "2i", 0.2354, 0.5951, 0.2239], ["O", "2i", 0.3177, 0.2591, 0.9897], ["O", "2i", 0.4813, 0.1193, 0.6759], ["O", "2i", 0.4946, 0.7677, 0.6383]], "relaxed_in": "r²SCAN", "starting_structure": "a measured one from the Crystallography Open Database", "slab": {"atoms": 108, "thickness_A": 23.4, "surface_cell": {"a": 6.62, "b": 7.34, "gamma": 95.3}}}, "ground_state": {"method": "r²SCAN", "program": "dft", "energy_above_hull_meV_per_atom": 25, "magnetic_order": "none"}, "notes_on_the_results": {"notes": ["The gap is wider than any in our tests, so the band edges may be off by more than in those.", "The remaining notes are on the crystal's structure and ground state.", "The crystal lies 25 meV per atom above another structure of this formula, one built by analogy with a form of CaH₆P₂O₉, in space group P-1 too but with its atoms arranged differently."]}, "run_times": {"this_property": ["The learned potential PET-OMat, first guess at the structure, which DFT may not use (36 atoms): 18 s on 4 vCPUs (AMD EPYC).", "The learned potential PET-OMat, screening and relaxations of candidate slabs, 4 runs: from 2.6 min (at most 128 atoms, 1 face) to 12 min (at most 128 atoms, 13 faces) on 16 vCPUs (Intel Xeon), summing to 26 min.", "r²SCAN relaxation in a fixed cell, 8 runs (cell with vacuum): from 36 s (108 atoms, 6 k-points, 9 steps) to 2.0 min (72 atoms, 6 k-points, 16 steps) on 16 vCPUs, summing to 9.8 min.", "r²SCAN single point, 15 runs: from 11 s (72 atoms, 12 k-points, cell with vacuum) to 47 s (108 atoms, 12 k-points, cell with vacuum) on 16 vCPUs, summing to 5.8 min.", "r²SCAN single point with band energies, 5 runs: from 7 s (36 atoms, 24 k-points, bands at 1 k-point) to 2.1 min (108 atoms, 12 k-points, bands at 20 k-points, cell with vacuum) on 16 vCPUs, summing to 6.2 min.", "r²SCAN single point with band energies (36 atoms, 18 k-points, bands at 1 k-point): 26 s on 4 vCPUs (Intel Xeon).", "HSE06 single point with band energies (36 atoms, 18 k-points, bands at 1 k-point): 36 s on 16 vCPUs (Intel Xeon).", "HSE06 single point, 4 runs (72 atoms, 4 k-points, cell with vacuum): 76 s to 2.0 min each on 16 vCPUs (Intel Xeon), summing to 6.4 min.", "Together these used 15 vCPU-hours.", "These runs were for 4 cuts of its faces together."]}}